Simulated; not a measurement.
{"formula": "CaY2F8", "space_group": "Cm", "property": "elastic stiffness", "method": {"name": "r²SCAN, from the stresses under strains of about 1% with the atoms relaxed, at 0 K", "program": "dft", "known_error": "In our tests of r²SCAN on semiconductors and insulators without moments, the bulk modulus was typically 6% from the measured one (167 crystals), and the shear modulus 4%, mostly too high (57)."}, "notes": ["The constants are the independent ones, in Voigt's notation, with x along a and y in the plane of a and b.", "The first three moduli are a polycrystal's, as Hill's means of Reuss's and Voigt's bounds, and they give the sound speeds and the Debye temperature. The hydrostatic bulk modulus is a single crystal's, in the limit of zero pressure. The minimum conductivity is Cahill's estimate of what vibrations alone would carry in the same solid fully disordered, at high temperature, and isn't the crystal's.", "An elastically stable crystal can still have unstable vibrations.", "The remaining notes are on the crystal's structure and ground state.", "The gap of a halide in r²SCAN is typically 25 to 35% too narrow, by our tests."], "values": {"bulk_modulus_GPa": 78.7, "shear_modulus_GPa": 39.3, "young_modulus_GPa": 101, "poisson_ratio": 0.29, "elastically_stable": true, "elastic_constants_GPa": {"C11": 177, "C12": 41.2, "C13": 27.9, "C22": 179, "C23": 46.4, "C33": 134, "C44": 31.2, "C55": 35.5, "C66": 22.3, "C15": -8.0, "C25": -1.3, "C35": -5.6, "C46": 2.9}, "density_g_per_cm3": 4.35, "hydrostatic_bulk_modulus_GPa": 77.4, "bulk_modulus_bounds_GPa": [77.4, 80.0], "shear_modulus_bounds_GPa": [35.8, 42.7], "universal_anisotropy_index": 0.99, "bulk_over_shear_modulus": 2.0, "young_moduli_along_x_y_z_GPa": [163, 157, 119], "linear_compressibilities_along_x_y_z_per_TPa": [4.12, 3.21, 5.59], "longitudinal_sound_speed_km_per_s": 5.49, "transverse_sound_speed_km_per_s": 3.0, "mean_sound_speed_km_per_s": 3.35, "debye_temperature_K": 426, "minimum_lattice_thermal_conductivity_W_per_m_K": 1.2}, "structure": {"cell": {"a": 6.845, "b": 10.056, "c": 4.247, "beta": 104.97}, "sites": [["Ca", "2a", 0, 0, 0], ["Y", "4b", 0.0122, 0.3195, 0.3708], ["F", "2a", 0.3835, 0, 0.0709], ["F", "2a", 0.648, 0, 0.6708], ["F", "4b", 0.0028, 0.2348, 0.8625], ["F", "4b", 0.2014, 0.1335, 0.4299], ["F", "4b", 0.3135, 0.3654, 0.2704]], "relaxed_in": "r²SCAN", "starting_structure": "a calculated one from the Alexandria database"}, "ground_state": {"method": "r²SCAN", "program": "dft", "energy_above_hull_meV_per_atom": 51, "magnetic_order": "none"}, "run_times": {"this_property": ["r²SCAN relaxation in a fixed cell for the elastic constants, 9 runs (11 atoms, 150 k-points): from 7 s (1 step) to 19 s (4 steps) on 16 vCPUs (Intel Xeon), summing to 2.2 min."]}}